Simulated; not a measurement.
{"series": "Loss of CO from M(CO)5(thf) as a neutral molecule, in the gas", "what_changes": "the central atom, M", "about": "These values are gathered from the members' own records, and the series may have further members that aren't given here. A pair of members is compared in the methods that have both. The methods disagree on it if two put it in opposite orders, each by more than any stated margin, and it's otherwise too close to tell if one is within that margin. Signs are counted likewise. A percentage is null where the mean size is within the margin. Agreement between methods doesn't show that they're right.", "quantities": [{"quantity": "the reaction's enthalpy at 298 K, in kJ/mol", "methods_and_checks": ["Single points, in Gaussian bases, on PBE0-D3(BJ) structures, with shared vibrational and spin–orbit terms. CCSD(T) is in a triple-zeta basis, with MP2's correction to quadruple zeta. A member may never have been made. The check that follows covers only the members that are marked as within it. On 25 measured binding enthalpies of neutral ligands (mostly CO on transition metals, and amines and ethers on group 13), ωB97M-V is off by a mean of 13 kJ/mol (12%), and misses the marks that were set beforehand."], "members": [{"member": "Cr(CO)5(thf)", "note": "It's within the check. The DFT code warned of Cr(CO)5(thf) in CCSD(T) (failed full ci check), so that method's value is less sure. The DFT code warned of Cr(CO)4(thf) in CCSD(T) (failed full ci check), so that method's value is less sure.", "ωB97M-V": 123.8, "PBE0-D3(BJ)": 143.2, "r²SCAN-D4": 148.2, "ωB97M(2)": 136.8, "CCSD(T)": 129.4}, {"member": "Mo(CO)5(thf)", "note": "It's within the check.", "ωB97M-V": 133.0, "PBE0-D3(BJ)": 150.4, "r²SCAN-D4": 153.5, "ωB97M(2)": 142.0, "CCSD(T)": 133.7}, {"member": "W(CO)5(thf)", "note": "It's within the check.", "ωB97M-V": 149.0, "PBE0-D3(BJ)": 169.6, "r²SCAN-D4": 173.8, "ωB97M(2)": 158.8, "CCSD(T)": 146.9}], "agreement": {"margin": 4.0, "all methods": {"on_each_member's_sign": {"agree": 3, "disagree": 0}, "on_each_pair's_order": {"agree": 3, "disagree": 0}}, "PBE0-D3(BJ) against ωB97M-V": {"on_each_member's_sign": {"agree": 3, "disagree": 0}, "on_each_pair's_order": {"agree": 3, "disagree": 0}, "mean_difference": 19.1, "mean_absolute_difference_as_percent_of_the_mean_size": 14.1, "mean_absolute_difference_in_changes_between_members_as_percent_of_their_mean_size": 12.7}, "r²SCAN-D4 against ωB97M-V": {"on_each_member's_sign": {"agree": 3, "disagree": 0}, "on_each_pair's_order": {"agree": 3, "disagree": 0}, "mean_difference": 23.2, "mean_absolute_difference_as_percent_of_the_mean_size": 17.2, "mean_absolute_difference_in_changes_between_members_as_percent_of_their_mean_size": 17.1}, "ωB97M(2) against ωB97M-V": {"on_each_member's_sign": {"agree": 3, "disagree": 0}, "on_each_pair's_order": {"agree": 3, "disagree": 0}, "mean_difference": 10.6, "mean_absolute_difference_as_percent_of_the_mean_size": 7.8, "mean_absolute_difference_in_changes_between_members_as_percent_of_their_mean_size": 15.9}, "CCSD(T) against ωB97M-V": {"on_each_member's_sign": {"agree": 3, "disagree": 0}, "on_each_pair's_order": {"agree": 3, "disagree": 0}, "mean_difference": 1.4, "mean_absolute_difference_as_percent_of_the_mean_size": 2.1, "mean_absolute_difference_in_changes_between_members_as_percent_of_their_mean_size": 30.6}}}, {"quantity": "the length of the bond that breaks, in Å", "methods_and_checks": ["Relaxed in PBE0-D3(BJ), in the DFT code. On 33 measured gas-phase bond lengths, PBE0-D3(BJ) is off by a mean of 0.009 Å (0.5%), and passes the marks that were set beforehand."], "members": [{"member": "Cr(CO)5(thf)", "PBE0-D3(BJ)": 1.89}, {"member": "Mo(CO)5(thf)", "PBE0-D3(BJ)": 2.041}, {"member": "W(CO)5(thf)", "PBE0-D3(BJ)": 2.037}]}]}